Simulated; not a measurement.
{"formula": "La4Ti3O12", "space_group": "R-3", "property": "thermal expansion", "method": {"name": "the quasi-harmonic approximation to first order (Grüneisen's relation), by finite displacements in r²SCAN", "program": "The DFT code for the forces and stresses, with our own scripts for the phonons and their sums", "known_error": "In our test of r²SCAN on 31 insulators without moments, mostly simple and all bonded in three dimensions, the mean coefficient near 300 K was typically 9% from the measured one, and nine in ten were within 20%, while the seven whose axes were compared, all uniaxial, were typically 1 × 10⁻⁶/K off along an axis and 4 at worst, which a crystal that expands more may exceed."}, "notes": ["The phonons are frozen waves at one special wavevector, in a supercell of 38 atoms, with the crystal pulled and pushed by up to 0.8%.", "The modes and the stiffness are kept as at 0 K, so above 300 K a real crystal's coefficient usually rises further than these do.", "The full quasi-harmonic approximation, which lets the crystal soften as it swells, tends to overshoot in insulators. Here the full approximation takes each frequency as a straight line in the strain. In our test on seven cubic crystals, a fifth to a third of its rise over the first-order value came from that simplification.", "The listed modes are at the volume of 0 K, and their Grüneisen parameters are for pressure from all sides. A single mode's is less sure than a group's, above all at a low frequency.", "Left out are defects, melting and other changes of phase, and any anharmonicity beyond the modes' shift with strain.", "A mean coefficient is over the directions, and at one temperature unless a range is named. The bulk moduli are Reuss's bound. Those at 0 and 300 K are the static lattice's at those temperatures' volumes, so they have only the softening that comes from swelling. The modes are grouped by frequency, and their Grüneisen parameters are weighted by heat capacity. Those, the thermal pressures and any compliances are at the volume of 0 K with zero-point motion, and the mean coefficient is the thermal pressure over three times the modulus there.", "Wavevectors q are in the reciprocal axes of the conventional cell.", "The remaining notes are on the crystal's structure and ground state.", "In a wide-gap oxide of Ti, V, Nb, Ta, Mo or W, the gap in r²SCAN is typically 0 to 15% below the measured edge of absorption, by our tests."], "caution": "Some of these results are doubtful; see the notes after them.", "values": {"mean_linear_expansion_at_300_K_1e-6_per_K": 10.5, "expansion_by_axis_at_300_K_1e-6_per_K": {"a": 6.7, "b": 6.7, "c": 18.0}, "thermal_pressure_by_axis_at_300_K_MPa_per_K": {"a": 4.5, "b": 4.5, "c": 5.6}, "compliances_at_0_K_per_TPa": {"S11 + S12": 2.92, "S13": -1.15, "S33": 5.04}, "mean_linear_expansion_by_temperature_1e-6_per_K": {"100 K": 6.0, "200 K": 9.1, "300 K": 10.5, "400 K": 11.2, "500 K": 11.5, "700 K": 11.9, "1000 K": null, "1300 K": null}, "mean_linear_expansion_from_300_to_1000_K_1e-6_per_K": null, "fully_quasi_harmonic_expansion_at_300_K_1e-6_per_K": 11.3, "mean_gruneisen_parameter_at_300_K": 1.87, "mean_frequency_by_third_of_the_modes_cm-1": {"lowest": 128, "middle": 304, "highest": 539}, "gruneisen_parameter_by_third_of_the_modes": {"lowest": 2.7, "middle": 1.3, "highest": 1.2}, "part_of_mean_expansion_by_third_of_the_modes_1e-6_per_K": {"lowest": 6.2, "middle": 2.6, "highest": 1.7}, "thermal_pressure_at_300_K_MPa_per_K": 5.0, "zero_point_swelling_percent_of_volume": 0.68, "volume_at_300_K_Å3_per_atom": 12.48, "density_at_300_K_g_per_cm3": 6.24, "static_bulk_modulus_GPa": 163, "bulk_modulus_at_0_K_GPa": 159, "bulk_modulus_at_300_K_GPa": 154, "heat_capacity_at_constant_pressure_at_300_K_J_per_K_mol_atoms": 20.3, "specific_heat_at_300_K_J_per_g_K": 0.432, "calculated_wavevectors": [{"at": "q = (0, 1/2, 1)", "modes_as_cm-1_and_gruneisen_parameter": [[57, 5.0], [67, 5.0], [80, 4.2], [89, 2.6], [90, 1.9], [93, 3.9], [104, 3.8], [105, 1.6], [109, 3.4], [111, 1.4], [121, 2.6], [127, 1.6], [144, 2.9], [162, 1.8], [170, 2.41], [181, 1.82], [183, 2.32], [221, 2.26], [224, 1.35], [231, 2.03], [239, 2.44], [239, 0.97], [249, 1.54], [269, 1.65], [272, 1.39], [281, 1.38], [288, 1.3], [293, 1.89], [301, 1.11], [307, 1.11], [322, 0.63], [329, 1.35], [334, 1.19], [350, 1.17], [352, 1.22], [362, 0.91], [370, 0.95], [389, 0.85], [391, 0.88], [417, 1.3], [440, 0.64], [449, 0.72], [469, 1.86], [469, 1.06], [485, 1.95], [488, 1.45], [503, 1.34], [507, 1.6], [517, 1.11], [532, 0.72], [547, 1.18], [553, 1.36], [617, 1.35], [692, 1.06], [702, 1.2], [727, 1.22], [730, 1.09]]}]}, "measured": ["Measured: volume 12.33 Å³/atom (diffraction)."], "structure": {"cell": {"a": 5.562, "c": 26.213}, "sites": [["La", "6c", 0, 0, 0.134], ["La", "6c", 0, 0, 0.2877], ["Ti", "3a", 0, 0, 0], ["Ti", "6c", 0, 0, 0.4245], ["O", "18f", -0.001, 0.4408, 0.2921], ["O", "18f", 0.0057, 0.5698, 0.8778]], "relaxed_in": "r²SCAN", "starting_structure": "a measured one from the Crystallography Open Database"}, "ground_state": {"method": "r²SCAN", "program": "dft", "energy_above_hull_meV_per_atom": 9, "magnetic_order": "none"}, "notes_on_the_results": {"notes": ["As a check, another set that samples the zone more coarsely (one special wavevector, in a supercell of 38 atoms) gives a mean coefficient of 10.5 × 10⁻⁶/K and a mean Grüneisen parameter of 1.87, both at 300 K. Along an axis the two sets' coefficients differ by up to 0.4 × 10⁻⁶/K. Both sets were chosen by the learned potentials PET-MAD and PET-OMat, which give 12.9 and 12.9 × 10⁻⁶/K for the mean coefficient at 300 K, on structures that the potentials relaxed and DFT didn't.", "By 1000 K its length along an axis has changed by over 1.7%, beyond which this first-order theory isn't trusted. At face value, and if the crystal stays solid, its mean coefficients in 10⁻⁶/K are 12.1 at 1000 K, 12.2 at 1300 K and an average of 11.7 from 300 to 1000 K, none of which is counted as a result.", "In the coarser set of wavevectors, the Grüneisen parameters of the groups of modes differ by up to 0.10, and their mean frequencies by up to 6%.", "No mode at these wavevectors has a negative Grüneisen parameter.", "In DFT the crystal has no imaginary mode at the wavevectors that were calculated for these numbers, near the volume that zero-point motion gives it. It is stable throughout the zone in the learned potentials PET-MAD and PET-OMat, on structures that the potentials relaxed and DFT didn't.", "A separate calculation of its harmonic spectrum, by frozen waves, found no imaginary mode at its own wavevectors."]}, "run_times": {"this_property": ["The learned potential PET-MAD, relaxation, and quasi-harmonic phonons in supercells (19-atom unit cell): 7.6 min on 4 vCPUs (AMD EPYC).", "The learned potential PET-OMat, relaxation, and quasi-harmonic phonons in supercells (19-atom unit cell): 3.9 min on 4 vCPUs (AMD EPYC).", "r²SCAN single point, 28 runs (19 atoms, 108 k-points): 10 to 16 s each on 4 vCPUs (AMD EPYC), summing to 6.0 min.", "r²SCAN single point, 40 runs (38 atoms, 40 k-points): 19 to 31 s each on 16 vCPUs (AMD EPYC), summing to 16 min.", "r²SCAN single point, 120 runs (38 atoms, 36 k-points): 60 s to 6.5 min each on 4 vCPUs (Intel Xeon), summing to 6.9 h.", "Together these used 33 vCPU-hours."]}}